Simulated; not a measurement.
{"formula": "Sr2PtGa3", "space_group": "Fmmm", "property": "plasma frequency and Fermi velocity", "method": {"name": "r²SCAN", "program": "The DFT code and BoltzTraP2 26.3.1", "known_error": "In our tests on 28 metals, its plasma frequencies missed the measured ones by 13% in the median and were mostly too high, most of all in the magnets Fe and FeSn, at 1.7 and 2.6 times the measured."}, "notes": ["BoltzTraP2 interpolated the bands from 832 irreducible k-points. The sums over the Fermi surface are at 300 K, without spin–orbit coupling. The plasma frequency is Drude's, unscreened. All electrons are taken to have one mean free path λ, which isn't calculated. Correlations that make electrons heavier are left out."], "structure": {"cell": {"a": 8.775, "b": 9.172, "c": 14.95}, "sites": [["Sr", "8f", 0.25, 0.25, 0.25], ["Sr", "8h", 0, 0.2355, 0], ["Pt", "8i", 0, 0, 0.1647], ["Ga", "8i", 0, 0, 0.3312], ["Ga", "16n", 0.2512, 0, 0.0852]], "relaxed_in": "r²SCAN", "starting_structure": "a calculated one from the Alexandria database"}, "values": {"plasma_frequency_eV": 3.85, "rms_fermi_velocity_1e5_m_per_s": 5.17, "resistivity_times_mean_free_path_1e-16_ohm_m2": 19.0, "lowest_plasma_frequency_eV": 1.83, "highest_plasma_frequency_eV": 4.56, "resistivity_times_mean_free_path_along_best_axis_1e-16_ohm_m2": 13.6, "resistivity_times_mean_free_path_along_worst_axis_1e-16_ohm_m2": 54.4}, "ground_state": {"method": "r²SCAN", "program": "dft", "energy_above_hull_meV_per_atom": 58, "magnetic_order": "none"}, "notes_on_the_results": {"notes": ["The plasma frequency is 4.56 eV along a, 4.51 along c and 1.83 along b, with a root mean square of 3.85. On their own k-mesh, these sums have 0.53 states per eV and atom at the Fermi level.", "The resistivity times λ is 13.6 × 10⁻¹⁶ Ω m² along a, 15.1 along c and 54.4 along b, with a harmonic mean of 19.0.", "The remaining notes are on the crystal's structure and ground state.", "Another structure of this formula, one from Alexandria in space group Pmm2, lies 17 meV per atom below the crystal."]}, "run_times": {"this_property": ["r²SCAN single point with band energies, 7 runs (12 atoms, 147 k-points): from 11 s (bands at 54 k-points) to 59 s (bands at 832 k-points) on 16 vCPUs, summing to 4.1 min.", "BoltzTraP2, band interpolation and Boltzmann transport, 4 runs (12 atoms, 8 bands): from 4 s (54 irreducible k-points) to 12 s (832 irreducible k-points) on 4 vCPUs (AMD EPYC), summing to 29 s.", "Together these used 67 vCPU-minutes."]}}